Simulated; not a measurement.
{"material": "HfO2 with Mg on 3.12% of the cation sites, compensating vacancies on 1.56% of the O sites and uncompensated vacancies on 1.56% of the O sites, stress-free", "wanted": "its permittivity, stiffness and piezoelectric constants", "series": ["HfO2 with 1 Mg on cation sites, 1 anion vacancy and n uncompensated anion vacancies, in a cell of 32 formula units, stress-free: the number n changes", "Fluorite oxides with 1 Mg on cation sites, 1 anion vacancy and 1 uncompensated anion vacancy, in a cell of 32 formula units, stress-free: the host changes", "HfO2 with 1 X on cation sites, 1 anion vacancy and 1 uncompensated anion vacancy, in a cell of 32 formula units, stress-free: the element X changes"], "method": "Plane-wave PAW DFT in our DFT code, at 0 K, in a neutral periodic cell of 32 formula units, Hf31MgO62, with a smooth cutoff centred at 570 eV (510 in HSE06). Structures were searched with the learned potential PET-MAD, and relaxed on the forces of r²SCAN+rVV10. The cations are in one fixed quasi-random arrangement. Vacancies and guest anions are on the lowest sites that a search of each stress-free phase found. The search for the tetragonal phase leans against forms in which Hf and Zr lose their eighth bond, so such a form can lie lower. The cell's edges are relaxed and its angles held, but for the monoclinic one. Values in r²SCAN, PBEsol, LDA and HSE06 are each relaxed again in that functional, on its own lattice. Gaps are between the last filled and the first empty level on four k-points that include Γ, after a search for lower electronic states. Optical permittivities and Born charges are by perturbation theory, on k-points that our DFT code refines. The ions' harmonic response, the stiffness and the Berry phases are by finite differences on the k-point (¼, ¼, ¼), and in HSE06 on those four points.", "definitions": "Permittivities are relative and at fixed strain, stiffnesses are at fixed field, and piezoelectric constants are the proper ones. All are those of one domain, with no part from moving walls, hopping defects or a change of phase. Axes 1, 2 and 3 are x, y and z, which lie along or near each cell's a, b and c. In the polar phase a is the long axis, and c points along the polarisation as counted from the fluorite structure. The tetragonal phase has a cell like the fluorite's, and its fourfold axis is that of its largest shift, which is usually a. d33f is along c, with the plane across it clamped. A mean is a third of the trace. The effective polar frequency is that at which one vibration with all the Born charges' strength would give the ions' part of the permittivity. The shifts are means along axis 3, for a field or a strain along it, and linearity is tested only there. Coordinations are Hoppe's effective ones.", "known_errors": ["Mean errors of r²SCAN+rVV10 against measurements at room temperature, with marks that were set beforehand: monoclinic and polar fluorites' static permittivity, 17% on 4 values (mark 25%); bulk yttria-stabilised zirconia's static permittivity, 21% on 4 values (mark 20%) and 44% on 1 change with doping, which misses; doped tetragonal and cubic films' static permittivity, 41% on 6 values (mark 25%), which misses; yttria-stabilised zirconia's optical permittivity, 9% on 1 value (mark 10%).", "For HfO2 and its alloys alone, the sizes were off by these amounts: static permittivity −31 to +145% (8 values).", "For ZrO2 and its alloys alone, the sizes were off by these amounts: static permittivity −11 to +27% (6 values); optical permittivity +9% (1 value).", "Laboratories differ by up to about half on these permittivities. Stiffnesses, piezoelectric constants, strained films and uncompensated vacancies weren't checked against measurements.", "Against denser k-meshes, in one or two doped cells, the semilocal permittivities, stiffnesses and e33 moved by 0.2% at most, and the shears' e by under 2%, but the one k-point splits tetragonal HfO2's two equal principal values by up to 6%.", "In 16 polar cells VASP, along our DFT code's patterns of shifts, differed on average by 2.9% in the ions' part of ε33, 3.7% in e33 and 0.6% in C33.", "In 3 doped hafnias, the standard deviation between two or three quasi-random arrangements was 0 to 2% in the monoclinic phase's mean static permittivity, 1 to 5% in the polar one's, 18 to 39% in the tetragonal one's and 7 to 43% in e33.", "In 5 doped zirconias, the standard deviation between two or three quasi-random arrangements was 0 to 1% in the monoclinic phase's mean static permittivity, 1 to 10% in the polar one's, 2 to 7% in the tetragonal one's and 3 to 32% in e33."], "doubts": ["Some of these results are doubtful; see the notes after them."], "phases": {"polar orthorhombic (Pca2₁)": {"mean_static_permittivity": {"r²SCAN+rVV10": 20.9, "r²SCAN": 21.5, "PBEsol": 22.2, "LDA": 21.1, "HSE06": 20.7}, "static_permittivity_11_22_33": {"r²SCAN+rVV10": [18.4, 22.3, 21.9], "r²SCAN": [18.9, 23.0, 22.5], "PBEsol": [19.6, 24.1, 22.9], "LDA": [18.7, 22.9, 21.7], "HSE06": [18.1, 22.0, 22.0]}, "mean_optical_permittivity": {"r²SCAN+rVV10": 4.82, "r²SCAN": 4.79, "PBEsol": 5.24, "LDA": 5.27, "HSE06": 4.49}, "e33_C_per_m2": {"r²SCAN+rVV10": -1.34, "r²SCAN": -1.23, "PBEsol": -1.29, "LDA": -1.44, "HSE06": -1.24}, "e31_C_per_m2": {"r²SCAN+rVV10": -1.33, "r²SCAN": -1.58, "PBEsol": -1.3, "LDA": -1.03, "HSE06": -1.63}, "e32_C_per_m2": {"r²SCAN+rVV10": -1.32, "r²SCAN": -1.33, "PBEsol": -1.28, "LDA": -1.25, "HSE06": -1.29}, "e15_C_per_m2": {"r²SCAN+rVV10": -0.21, "r²SCAN": -0.27, "PBEsol": -0.2, "LDA": -0.13, "HSE06": -0.28}, "e24_C_per_m2": {"r²SCAN+rVV10": 0.65, "r²SCAN": 0.63, "PBEsol": 0.69, "LDA": 0.73, "HSE06": 0.55}, "d33_pm_per_V": {"r²SCAN+rVV10": -2.2, "r²SCAN": -1.7, "PBEsol": -2.2, "LDA": -2.7, "HSE06": -1.7}, "d31_pm_per_V": {"r²SCAN+rVV10": -2.0, "r²SCAN": -3.2, "PBEsol": -2.1, "LDA": -0.9, "HSE06": -3.5}, "d32_pm_per_V": {"r²SCAN+rVV10": -1.8, "r²SCAN": -1.7, "PBEsol": -1.9, "LDA": -1.8, "HSE06": -1.5}, "d15_pm_per_V": {"r²SCAN+rVV10": -2.3, "r²SCAN": -3.2, "PBEsol": -2.4, "LDA": -1.4, "HSE06": -3.5}, "d24_pm_per_V": {"r²SCAN+rVV10": 7.2, "r²SCAN": 7.1, "PBEsol": 8.3, "LDA": 8.4, "HSE06": 6.0}, "d33f_pm_per_V": {"r²SCAN+rVV10": -3.41, "r²SCAN": -3.11, "PBEsol": -3.44, "LDA": -3.69, "HSE06": -3.12}, "C11_C22_C33_GPa": {"r²SCAN+rVV10": [388, 396, 394], "r²SCAN": [367, 394, 395], "PBEsol": [370, 377, 375], "LDA": [405, 395, 389], "HSE06": [359, 400, 400]}, "C23_C13_C12_GPa": {"r²SCAN+rVV10": [131, 117, 151], "r²SCAN": [129, 108, 140], "PBEsol": [127, 115, 146], "LDA": [136, 132, 164], "HSE06": [128, 103, 136]}, "C44_C55_C66_GPa": {"r²SCAN+rVV10": [90, 89, 127], "r²SCAN": [89, 83, 123], "PBEsol": [83, 83, 120], "LDA": [88, 92, 129], "HSE06": [91, 81, 122]}, "Hill_bulk_and_shear_moduli_GPa": {"r²SCAN+rVV10": [219, 111], "r²SCAN": [212, 109], "PBEsol": [211, 104], "LDA": [228, 110], "HSE06": [210, 109]}, "gap_eV": {"r²SCAN+rVV10": 2.02, "r²SCAN": 2.07, "PBEsol": 1.73, "LDA": 1.65, "HSE06": 2.74}, "lattice_constants_A": {"r²SCAN+rVV10": [5.218, 5.011, 5.048], "r²SCAN": [5.234, 5.024, 5.063], "PBEsol": [5.216, 5.011, 5.046], "LDA": [5.169, 4.97, 5.001], "HSE06": [5.233, 5.028, 5.065]}, "what_explains_them_in_r²SCAN+rVV10": {"volume_per_cation_site_A3": 33.0, "density_g_per_cm3": 10.299, "by_element": {"Mg": {"coordination": 5.6, "bond_A": 2.106, "bader_charge_e": 1.77, "mean_born_charge_e": 2.32, "shift_against_O_pm_per_MV_per_cm": 0.99, "shift_against_O_pm_per_percent_of_strain": -1.78}, "Hf": {"coordination": 6.6, "bond_A": 2.126, "bader_charge_e": 2.69, "mean_born_charge_e": 5.12, "shift_against_O_pm_per_MV_per_cm": 0.71, "shift_against_O_pm_per_percent_of_strain": -0.99}, "O": {"coordination": 3.4, "bond_A": 2.125, "bader_charge_e": -1.37, "mean_born_charge_e": -2.6}}, "largest_shear_stress_that_the_held_shape_leaves_GPa": 0.5, "anions'_mean_polar_shift_A": 0.277, "vacancies'_and_guest_anions'_sites": [{"what": "anion vacancy", "bonded_sites": ["Hf", "Hf", "Hf", "Hf"], "nearest_dopant_A": 5.6, "nearest_vacancy_A": 4.2}, {"what": "anion vacancy", "bonded_sites": ["Hf", "Hf", "Mg"], "nearest_dopant_A": 2.0, "nearest_vacancy_A": 4.2}], "effective_polar_frequency_per_cm": 311, "ions'_part_of_the_permittivity_33": {"linear": 17.1, "between fields of ±1 MV/cm": 17.1}, "with_the_ions_clamped": {"e33_C_per_m2": 0.58, "C33_GPa": 441}, "ions'_part_of_e33_C_per_m2": {"linear": -1.92, "between strains of ±0.5%": -1.92}}}, "tetragonal (P4₂/nmc)": {"mean_static_permittivity": {"r²SCAN+rVV10": 52.2, "r²SCAN": 30.0, "PBEsol": 51.1, "LDA": 54.1, "HSE06": 61.5}, "static_permittivity's_principal_values": {"r²SCAN+rVV10": [18.7, 55.3, 82.7], "r²SCAN": [19.5, 31.1, 39.4], "PBEsol": [20.0, 54.4, 78.8], "LDA": [20.1, 67.8, 74.5], "HSE06": [18.9, 50.2, 115.6]}, "mean_optical_permittivity": {"r²SCAN+rVV10": 4.86, "r²SCAN": 4.79, "PBEsol": 5.3, "LDA": 5.38, "HSE06": 4.53}, "gap_eV": {"r²SCAN+rVV10": 1.79, "r²SCAN": 1.84, "PBEsol": 1.45, "LDA": 1.28, "HSE06": 2.49}, "lattice_constants_A": {"r²SCAN+rVV10": [5.158, 5.048, 5.048], "r²SCAN": [5.18, 5.06, 5.06], "PBEsol": [5.152, 5.048, 5.047], "LDA": [5.095, 5.006, 5.004], "HSE06": [5.172, 5.061, 5.061]}, "share_of_Hf_and_Zr_with_eight_bonds_of_those_that_vacancies_allow": {"r²SCAN+rVV10": 0.69, "r²SCAN": 0.39, "PBEsol": 0.69, "LDA": 0.99, "HSE06": 0.69}, "no_value": {"r²SCAN+rVV10": "It's unstable against some strain, so nothing that rests on its stiffness is given."}, "what_explains_them_in_r²SCAN+rVV10": {"volume_per_cation_site_A3": 32.86, "density_g_per_cm3": 10.342, "by_element": {"Mg": {"coordination": 5.0, "bond_A": 2.072, "bader_charge_e": 1.77, "mean_born_charge_e": 2.29, "shift_against_O_pm_per_MV_per_cm": 3.78}, "Hf": {"coordination": 6.5, "bond_A": 2.132, "bader_charge_e": 2.69, "mean_born_charge_e": 5.18, "shift_against_O_pm_per_MV_per_cm": 3.47}, "O": {"coordination": 3.3, "bond_A": 2.131, "bader_charge_e": -1.38, "mean_born_charge_e": -2.63}}, "largest_shear_stress_that_the_held_shape_leaves_GPa": 0.7, "anions'_mean_tetragonal_shift_along_a_b_c_A": [0.26, 0.0, 0.0], "vacancies'_and_guest_anions'_sites": [{"what": "anion vacancy", "bonded_sites": ["Hf", "Hf", "Hf", "Mg"], "nearest_dopant_A": 2.1, "nearest_vacancy_A": 3.6}, {"what": "anion vacancy", "bonded_sites": ["Hf", "Hf", "Hf", "Hf"], "nearest_dopant_A": 5.5, "nearest_vacancy_A": 3.6}], "effective_polar_frequency_per_cm": 181, "ions'_part_of_the_permittivity_33": {"linear": 60.9, "between fields of ±1 MV/cm": 82.0}}}, "monoclinic (P2₁/c)": {"mean_static_permittivity": {"r²SCAN+rVV10": 17.1, "r²SCAN": 17.4, "PBEsol": 18.0, "LDA": 17.3, "HSE06": 16.8}, "static_permittivity's_principal_values": {"r²SCAN+rVV10": [14.2, 17.8, 19.2], "r²SCAN": [14.6, 18.1, 19.6], "PBEsol": [15.0, 18.7, 20.4], "LDA": [14.3, 18.0, 19.6], "HSE06": [14.3, 17.3, 18.7]}, "mean_optical_permittivity": {"r²SCAN+rVV10": 4.67, "r²SCAN": 4.63, "PBEsol": 5.05, "LDA": 5.09, "HSE06": 4.34}, "Hill_bulk_and_shear_moduli_GPa": {"r²SCAN+rVV10": [188, 98]}, "gap_eV": {"r²SCAN+rVV10": 2.24, "r²SCAN": 2.27, "PBEsol": 1.92, "LDA": 1.85, "HSE06": 2.93}, "lattice_constants_A": {"r²SCAN+rVV10": [5.256, 5.093, 5.17], "r²SCAN": [5.287, 5.115, 5.17], "PBEsol": [5.265, 5.098, 5.166], "LDA": [5.21, 5.05, 5.13], "HSE06": [5.294, 5.128, 5.164]}, "what_explains_them_in_r²SCAN+rVV10": {"angles_deg": [90.0, 90.0, 99.3], "volume_per_cation_site_A3": 34.14, "density_g_per_cm3": 9.955, "by_element": {"Mg": {"coordination": 5.8, "bond_A": 2.117, "bader_charge_e": 1.77, "mean_born_charge_e": 2.34, "shift_against_O_pm_per_MV_per_cm": 0.58}, "Hf": {"coordination": 6.5, "bond_A": 2.121, "bader_charge_e": 2.68, "mean_born_charge_e": 5.05, "shift_against_O_pm_per_MV_per_cm": 0.49}, "O": {"coordination": 3.4, "bond_A": 2.122, "bader_charge_e": -1.37, "mean_born_charge_e": -2.56}}, "largest_shear_stress_that_the_held_shape_leaves_GPa": 0.3, "vacancies'_and_guest_anions'_sites": [{"what": "anion vacancy", "bonded_sites": ["Hf", "Hf", "Hf", "Hf"], "nearest_dopant_A": 5.9, "nearest_vacancy_A": 4.2}, {"what": "anion vacancy", "bonded_sites": ["Hf", "Hf", "Mg"], "nearest_dopant_A": 2.1, "nearest_vacancy_A": 4.2}], "effective_polar_frequency_per_cm": 348, "ions'_part_of_the_permittivity_33": {"linear": 13.0, "between fields of ±1 MV/cm": 13.0}}}}, "changes": {"from": "HfO2 with Mg on 3.12% of the cation sites and compensating vacancies on 1.56% of the O sites, stress-free", "the polar phase's mean static permittivity": {"r²SCAN+rVV10": 0.2, "r²SCAN": 0.1, "PBEsol": 0.2, "LDA": 0.2, "HSE06": 0.1, "methods_agree_on_the_sign": "too close to tell"}, "the polar phase's e33, in C/m²": {"r²SCAN+rVV10": -0.09, "r²SCAN": -0.08, "PBEsol": -0.09, "LDA": -0.11, "HSE06": -0.06, "methods_agree_on_the_sign": "yes"}, "the polar phase's d33 with its plane clamped, in pm/V": {"r²SCAN+rVV10": -0.3, "r²SCAN": -0.24, "PBEsol": -0.31, "LDA": -0.37, "HSE06": -0.2, "methods_agree_on_the_sign": "yes"}, "the tetragonal phase's mean static permittivity": {"r²SCAN+rVV10": -16.6, "PBEsol": -17.3, "LDA": -4.5, "HSE06": 8.2, "methods_agree_on_the_sign": "no", "note": "In at least one method the other case's tetragonal cell is far from its pure phase and is stable only as it's held."}, "the monoclinic phase's mean static permittivity": {"r²SCAN+rVV10": 0.1, "r²SCAN": 0.1, "PBEsol": 0.1, "LDA": 0.2, "HSE06": 0.1, "methods_agree_on_the_sign": "too close to tell"}}, "r²SCAN+rVV10_structure_of_the_polar_phase": {"cell_A": [[10.437, 0.0, 0.0], [0.0, 10.022, 0.0], [0.0, 0.0, 10.095]], "fractional_positions": {"Mg": "0.9716 0.9713 0.9869", "Hf": "0.9830 0.9913 0.5021; 0.0150 0.7610 0.7532; 0.0148 0.7617 0.2492; 0.9845 0.4885 0.9986; 0.9826 0.4955 0.5040; 0.0144 0.2563 0.7488; 0.0122 0.2668 0.2655; 0.7687 0.9899 0.7514; 0.7723 0.9915 0.2452; 0.7341 0.7592 0.0022; 0.7333 0.7608 0.5000; 0.7657 0.4904 0.7514; 0.7661 0.4933 0.2490; 0.7375 0.2521 0.0021; 0.7325 0.2576 0.5005; 0.4818 0.9903 0.0031; 0.4825 0.9901 0.5002; 0.5163 0.7585 0.7507; 0.5159 0.7603 0.2518; 0.4872 0.4944 0.9977; 0.4827 0.4917 0.5002; 0.5183 0.2574 0.7491; 0.5187 0.2578 0.2501; 0.2621 0.9879 0.7543; 0.2628 0.9912 0.2511; 0.2297 0.7624 0.0022; 0.2326 0.7588 0.5003; 0.2644 0.4946 0.7503; 0.2662 0.4920 0.2455; 0.2557 0.2672 0.9825; 0.2347 0.2588 0.5010", "O": "0.8634 0.8478 0.8713; 0.8821 0.8537 0.6237; 0.8676 0.8576 0.3756; 0.8758 0.8442 0.1268; 0.9357 0.5853 0.8184; 0.8146 0.5902 0.5712; 0.9331 0.5903 0.3208; 0.8150 0.5839 0.0651; 0.8676 0.3520 0.8764; 0.8814 0.3548 0.6257; 0.8667 0.3569 0.3779; 0.8899 0.3531 0.1274; 0.9342 0.0879 0.8100; 0.8138 0.0880 0.5672; 0.9362 0.0915 0.3213; 0.8346 0.0940 0.0730; 0.6146 0.8953 0.8765; 0.6314 0.8946 0.6264; 0.6170 0.8955 0.3759; 0.6312 0.8976 0.1258; 0.6807 0.6573 0.8203; 0.5647 0.6615 0.5675; 0.6835 0.6610 0.3186; 0.5649 0.6624 0.0711; 0.6135 0.3911 0.8748; 0.6325 0.3955 0.6247; 0.6167 0.3955 0.3749; 0.6382 0.3921 0.1244; 0.6830 0.1577 0.8215; 0.5649 0.1602 0.5695; 0.6855 0.1610 0.3184; 0.5696 0.1566 0.0719; 0.3676 0.8548 0.8764; 0.3810 0.8557 0.6274; 0.3669 0.8546 0.3764; 0.3811 0.8555 0.1264; 0.4337 0.5850 0.8168; 0.3160 0.5893 0.5669; 0.4328 0.5876 0.3164; 0.3140 0.5868 0.0665; 0.3823 0.3552 0.6301; 0.3658 0.3546 0.3727; 0.3912 0.3554 0.1170; 0.4253 0.1000 0.8309; 0.3152 0.0905 0.5730; 0.4327 0.0900 0.3204; 0.3080 0.0921 0.0713; 0.1175 0.8937 0.8766; 0.1312 0.8967 0.6264; 0.1166 0.8947 0.3775; 0.1310 0.8948 0.1282; 0.1831 0.6621 0.8202; 0.0661 0.6624 0.5708; 0.1848 0.6596 0.3189; 0.0687 0.6521 0.0744; 0.1233 0.3948 0.8759; 0.1326 0.3956 0.6246; 0.1167 0.4005 0.3758; 0.1356 0.3628 0.1218; 0.1817 0.1615 0.8232; 0.0650 0.1639 0.5658; 0.1798 0.1610 0.3185"}}, "notes_on_the_results": {"doubts": ["In r²SCAN+rVV10, r²SCAN, PBEsol and HSE06 the tetragonal cell has distorted with the cell's own period, and only 39 to 69% of the Hf and Zr that could have eight bonds keep them. That can halve its permittivity. The other methods are in a less distorted form.", "In r²SCAN+rVV10 the tetragonal cell would deform if it were wholly free, so its permittivity is only that of a held cell. The other methods weren't tested for that.", "The tetragonal phase's ions don't respond linearly to fields of ±1 MV/cm in r²SCAN+rVV10, so its linear values may hold only for much smaller ones.", "The methods disagree widely on the tetragonal phase's mean static permittivity: from 30.0 to 61.5.", "The tetragonal phase's atoms moved further after its cell was relaxed, which leaves a stress of 2.1 GPa in r²SCAN and 0.8 GPa in LDA."]}, "run_times": ["one phase's search with PET-MAD, and its r²SCAN+rVV10 relaxations in our DFT code, 3 runs (95 atoms): 520 to 894 s each on 4 vCPUs (AMD EPYC).", "one phase's search with PET-MAD, and its r²SCAN+rVV10 relaxations in our DFT code, 3 runs (95 atoms): 533 to 1,106 s each on 8 vCPUs (AMD EPYC).", "r²SCAN+rVV10 single points in our DFT code with a vacancy on each distinct site, and relaxations with steps from PET-MAD, 3 runs (94 atoms): 1,510 to 3,925 s each on 8 vCPUs (AMD EPYC, Intel Xeon).", "r²SCAN+rVV10 relaxations and responses to fields and strains, for 3 phases, in our DFT code (94 atoms): 6,501 s on 16 vCPUs (Intel Xeon).", "the phases relaxed again in r²SCAN, in our DFT code, with steps from PET-MAD (94 atoms): 472 s on 8 vCPUs (AMD EPYC).", "r²SCAN relaxations and responses to fields and strains, for 3 phases, in our DFT code (94 atoms): 4,181 s on 16 vCPUs (Intel Xeon).", "the phases relaxed again in PBEsol, in our DFT code, with steps from PET-MAD (94 atoms): 516 s on 8 vCPUs (Intel Xeon).", "PBEsol relaxations and responses to fields and strains, for 3 phases, in our DFT code (94 atoms): 2,378 s on 16 vCPUs (Intel Xeon).", "the phases relaxed again in LDA, in our DFT code, with steps from PET-MAD (94 atoms): 382 s on 8 vCPUs (Intel Xeon).", "LDA relaxations and responses to fields and strains, for 3 phases, in our DFT code (94 atoms): 7,240 s on 16 vCPUs (Intel Xeon).", "HSE06 relaxations and responses to fields and strains, for 3 phases, in our DFT code (94 atoms): 618 s on one H100."]}